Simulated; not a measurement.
{"film": "amorphous Ga₂O₃", "defect": "an oxygen vacancy", "method": "Plane-wave PAW DFT in VASP 6.6.1, with the potentials In_d, Ga_d_GW, Zn, O and H, at 450 eV, in a periodic amorphous cell of about 72 metal atoms, made self-consistent at the one k-point (¼, ¼, ¼). Each run begins with a rough one in PBEsol, which in a charged cell gives a BRMIX warning, as it starts from neutral atoms. Every run is a single point at a structure that r²SCAN relaxed in our DFT code, in a cell that a learned potential had quenched. A defect's structure is a minimum from a search about one site. It needn't be the lowest there, nor its charge the stable one. The cell has one defect for about 100 O, and a uniform background cancels any charge. Its O are matched to the perfect film's by the least movement, which also names any vacant site, and a distance from the defect is from the nearest of that site and its H. r²SCAN and LAK are meta-GGAs, and HSE06 is a screened hybrid. A quadrupole coupling, as NMR sees it, is C_Q = eQV_zz/h, where V_zz is the largest principal value in size of the electric field gradient at the nucleus, with the atoms at rest and no spin. η is that tensor's asymmetry, from 0 to 1, and near 1 the sign of C_Q means little. Q is 2.85783 for ²H, −25.58 for ¹⁷O, 772 for ¹¹⁵In, 107 for ⁷¹Ga and 122 for ⁶⁷Zn, in mb (Pyykkö, Mol. Phys. 116, 1328, 2018), the last good to 8%. The cores are frozen, so their polarisation is left out. The atoms described are any H, any hydroxyl's O, the nearest metal to any H on metal and, where electrons are trapped, the nearby metal or pair of metals whose spheres gain most s electrons in r²SCAN. Beside an H, those must also match the metals that hold the electrons in our DFT code. If that leaves no O or no metal, the most changed one is added, which is that within 4 Å whose 1s level the defect moves most, up or down. In, Ga and Zn count as bonded to O within 2.65, 2.35 and 2.5 Å, and to H within 2.45, 2.2 and 2.25, and H to O within 1.3.", "film's_making": "The film is modelled by 8 cubic, periodic and stoichiometric cells of 180 atoms, with no surface and no hydrogen of their own. A learned potential cooled each from a melt, at 10 K/ps from 1,900 to 700 K, at no pressure. r²SCAN relaxed the cells to zero pressure, though a cube keeps a shear stress of about 1 GPa, and aged them: it put a vacancy (neutral, and +2) or a proton at each O, or a hydride beside each metal atom, relaxed, undid that and relaxed again, and kept any form that was over 0.04 eV lower with no O–O or metal–metal bond. A wider search can still find lower ones. A sputtered or ALD film isn't made so, and its structure may differ.", "known_errors": "Against PySCF's r²SCAN with all electrons in 11 small molecules, the gradients at In, Ga and Zn were on average 10 to 12% too small with the usual potentials, and 2 to 4% with semicore ones, which free the next s and p shells. With either they were about 4% too small at O, and 3% too large at H. In four cells of amorphous InGaZnO₄, semicore potentials raised In's by 10%, Ga's by 9% and Zn's by 4%. No value here is corrected for that. In five defects' cells with the usual potentials, a cutoff of 600 eV or four k-points moved an element's in r²SCAN by under 1% on average. No larger cell was tried, and no second code has repeated a film.", "lab_check": "Against seven measured couplings of Zn, Ga and O in crystalline oxides and hydroxides, r²SCAN's median miss was 20%, which misses our bar of 15%, LAK's 20% and HSE06's 18%. r²SCAN's were 20 to 26% too small at three Ga, 43% at the one Zn, and up to 17% too large at three O. With semicore potentials, which we tried afterwards, its median miss was 18%. We found none at In or H, or in a film.", "series": "Quadrupole couplings: oxygen vacancies in amorphous Ga₂O₃", "cell": {"name": "cell 3, site 144, from a later search", "atoms_with_no_defect": "Ga72 O108", "side_Å": 12.74, "film's_density_g/cm³": 5.26}, "charge": "+2", "metals_about_the_vacant_site_in_the_perfect_film": "Ga3", "atoms_within_4_Å_of_the_defect_or_described_below,_by_their_numbers_in_this_cell,_xyz_in_Å": "the vacant site: 0.00 0.00 0.00; O 130: 0.22 1.42 0.18; Ga 57: -1.30 0.51 0.82; O 115: -0.41 -1.24 1.00; Ga 15: 1.88 0.75 0.33; Ga 20: -0.23 -2.15 -0.61; O 74: -1.20 -1.04 -1.83; O 149: 1.51 -1.65 -1.30; O 157: -2.90 0.06 -0.11; O 109: 2.43 -0.26 1.71; Ga 37: -1.05 0.54 -2.83; O 84: -2.03 2.29 0.87; O 145: 0.81 0.80 -3.00; O 112: 2.93 0.84 -1.18; O 81: -2.08 0.13 2.55; Ga 44: -0.41 3.20 0.79; O 93: -1.70 2.04 -2.00; Ga 27: -1.35 -1.61 2.68; Ga 42: 1.66 -0.86 -3.00; Ga 60: 1.83 -1.85 2.44; Ga 70: -3.10 -1.45 -1.31; O 158: 0.37 -1.14 3.48; O 120: 2.94 2.15 1.20; O 72: -2.28 -3.06 -0.69; Ga 23: -3.22 2.12 -0.64; O 113: 0.05 -3.96 0.00", "about_this_form": ["The film doesn't go back once this defect is undone, so its changes include a lasting rearrangement."], "nuclei": [{"nucleus": "¹⁷O of atom 130", "is": "the most changed O within 4 Å", "neighbours_(and_how_many_O_each_metal_has)": "Ga at 1.79 Å (4 O), Ga at 1.88 Å (5 O), Ga at 1.99 Å (5 O)", "from_the_defect_Å": 1.44, "in_the_perfect_film": "Ga at 1.82 Å (5 O), Ga at 1.90 Å (5 O), Ga at 1.95 Å (5 O)", "moved_from_there_Å": 1.34, "in_the_perfect_film_in_r²SCAN": {"C_Q_MHz": 3.37, "η": 0.89}, "C_Q_MHz": {"r²SCAN": 4.5, "LAK": 4.19, "HSE06": 4.67}, "η": {"r²SCAN": 0.45, "LAK": 0.44, "HSE06": 0.47}}, {"nucleus": "⁷¹Ga of atom 60", "is": "the most changed metal within 4 Å", "neighbours": "O at 1.85, 1.92, 1.92, 1.97 and 2.22 Å; nearest metal Ga at 2.95 Å", "from_the_defect_Å": 3.56, "in_the_perfect_film": "O at 1.89, 1.92, 1.97, 1.97 and 2.04 Å; nearest metal Ga at 3.09 Å", "moved_from_there_Å": 0.1, "in_the_perfect_film_in_r²SCAN": {"C_Q_MHz": 22.3, "η": 0.1}, "C_Q_MHz": {"r²SCAN": 27.0, "LAK": 27.2, "HSE06": 27.6}, "η": {"r²SCAN": 0.1, "LAK": 0.1, "HSE06": 0.1}}], "other_atoms_within_4_Å": {"columns": "the atom (and its neighbours), its distance from the defect in Å, C_Q in MHz in the perfect film in r²SCAN, the same here in r²SCAN, LAK and HSE06, and η here in r²SCAN", "rows": ["Ga 57 (5 O) 1.62 -24.0 20.0 19.9 20.7 0.10", "O 115 (Ga3) 1.64 3.48 4.26 4.07 4.38 0.26", "Ga 15 (4 O, was 5 O) 2.05 -11.4 32.7 32.9 33.9 0.30", "Ga 20 (5 O) 2.24 -16.9 13.8 13.9 14.1 0.75", "O 74 (Ga3) 2.42 4.89 5.57 5.26 5.75 0.73", "O 149 (Ga3) 2.58 6.58 5.23 4.94 5.42 0.21", "O 157 (Ga4) 2.90 3.08 1.68 1.61 1.76 0.67", "O 109 (Ga3) 2.98 5.55 5.81 5.42 6.02 0.29", "Ga 37 (4 O) 3.07 -11.8 -14.4 -14.4 -15.0 0.90", "O 84 (Ga3) 3.18 4.18 3.78 3.56 3.90 0.86", "O 145 (Ga3) 3.21 4.59 5.61 5.24 5.82 0.39", "O 112 (Ga3, was Ga4) 3.26 4.51 -3.43 -3.26 -3.56 0.10", "O 81 (Ga3) 3.29 4.96 3.62 3.43 3.75 0.75", "Ga 44 (5 O) 3.32 -20.3 26.7 26.8 27.4 0.49", "O 93 (Ga3) 3.33 5.80 6.12 5.76 6.31 0.42", "Ga 27 (5 O) 3.41 -15.7 23.5 23.6 24.1 0.27", "Ga 42 (4 O) 3.53 9.6 -7.7 -7.8 -8.1 0.59", "Ga 70 (5 O) 3.66 15.9 5.4 5.4 5.7 0.64", "O 158 (Ga3) 3.68 5.96 6.23 5.91 6.39 0.48", "O 120 (Ga4) 3.84 3.16 -3.16 -3.06 -3.24 0.96", "O 72 (Ga4) 3.87 2.34 3.75 3.56 3.89 0.51", "Ga 23 (6 O) 3.91 -13.8 -11.3 -11.5 -11.8 0.69", "O 113 (Ga3) 3.96 5.57 -5.50 -5.26 -5.69 0.81"]}, "run_times": ["r²SCAN ground state, with core levels and field gradients, in VASP, 2 runs (179 to 180 atoms): 475 to 774 s each on 16 vCPUs (AMD EPYC, Intel Xeon).", "LAK ground state, with core levels and field gradients, in VASP (179 atoms): 620 s on 16 vCPUs (Intel Xeon).", "HSE06 ground state, with core levels and field gradients, in VASP (179 atoms): 4,077 s on 16 vCPUs (AMD EPYC)."]}